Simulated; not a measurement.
{"formula": "C26H34Ag2N10O6", "space_group": "P-1", "property": "effective masses", "method": {"name": "r²SCAN+rVV10 without spin–orbit coupling or phonons, as the bare bands' conductivity masses, averaged over each edge's carriers at 300 K", "program": "The DFT code and BoltzTraP2 26.3.1"}, "notes": ["A carrier's mass is the harmonic mean over directions.", "The distance to the next band is the least at one k-point, among the states within 0.1 eV of the edge.", "A density-of-states mass gives the effective density of states at 300 K, and can lie under the conductivity mass where a band isn't parabolic.", "Values are capped at 50 mₑ. A heavier mass is only rough, and the interpolation's noise can make it far too light.", "Coordinates of k are in the reciprocal axes of the conventional cell.", "The remaining notes are on the crystal's structure and ground state.", "r²SCAN+rVV10 puts Cu's and Ag's filled d levels too high, so such a compound's gap is typically 0.6 to 1.1 eV too narrow, and can close."], "caution": "Some of these results are doubtful; see the notes after them.", "structure": {"cell": {"a": 8.875, "b": 9.365, "c": 9.574, "alpha": 72.39, "beta": 68.6, "gamma": 74.96}, "sites": [["Ag", "2i", 0.1777, 0.4921, 0.4459], ["C", "2i", 0.0188, 0.5806, 0.8064], ["C", "2i", 0.0319, 0.1875, 0.5268], ["C", "2i", 0.0577, 0.5371, 0.1831], ["C", "2i", 0.0714, 0.0271, 0.5042], ["C", "2i", 0.0779, 0.286, 0.1525], ["C", "2i", 0.1999, 0.5631, 0.7533], ["C", "2i", 0.2036, 0.0555, 0.8637], ["C", "2i", 0.2282, 0.5206, 0.1324], ["C", "2i", 0.2479, 0.2704, 0.1012], ["C", "2i", 0.2756, 0.9287, 0.9745], ["C", "2i", 0.3236, 0.3874, 0.0908], ["C", "2i", 0.4306, 0.6622, 0.6804], ["C", "2i", 0.4477, 0.4136, 0.688], ["O", "2i", 0.1128, 0.743, 0.4466], ["O", "2i", 0.1529, 0.2432, 0.5172], ["O", "2i", 0.3208, 0.067, 0.7128], ["N", "2i", 0.2652, 0.6832, 0.7344], ["N", "2i", 0.2831, 0.4278, 0.728], ["N", "2i", 0.4657, 0.7252, 0.3212], ["N", "2i", 0.4718, 0.4717, 0.3409], ["N", "2i", 0.4993, 0.2168, 0.3536], ["H", "2i", 0.0176, 0.3588, 0.7868], ["H", "2i", 0.017, 0.1964, 0.1598], ["H", "2i", 0.0898, 0.0306, 0.8627], ["H", "2i", 0.1186, 0.9503, 0.5966], ["H", "2i", 0.1754, 0.0243, 0.3986], ["H", "2i", 0.1757, 0.1645, 0.8955], ["H", "2i", 0.1955, 0.9216, 0.0935], ["H", "2i", 0.2658, 0.1347, 0.6388], ["H", "2i", 0.2863, 0.6127, 0.124], ["H", "2i", 0.322, 0.167, 0.0679], ["H", "2i", 0.2924, 0.8203, 0.9457], ["H", "2i", 0.3417, 0.7402, 0.3674], ["H", "2i", 0.3949, 0.9475, 0.9678], ["H", "2i", 0.3755, 0.2261, 0.3914], ["H", "2i", 0.4563, 0.3745, 0.0515], ["H", "2i", 0.4287, 0.8836, 0.6666], ["H", "2i", 0.4717, 0.1943, 0.6868]], "relaxed_in": "r²SCAN+rVV10", "starting_structure": "a measured one from the Crystallography Open Database"}, "values": {"electron_mass_mₑ": 7.5, "electron_masses_by_direction_mₑ": {"at 9° from a": 2.8, "at 13° from c": 29, "at 5° from the normal to the ac plane": "over 50"}, "electron_density_of_states_mass_mₑ": 7.6, "effective_density_of_conduction_states_at_300_K_per_cm3": 5.3e+20, "conduction_bottom_at": "zone-boundary point k = (0.5, 0, 0)", "distance_to_the_next_conduction_band_eV": 0.1, "hole_mass_mₑ": "over 50", "hole_masses_by_direction_mₑ": {"at 3° from [1−10]": 27, "along [110]": "over 50", "normal to the ab plane": "over 50"}, "hole_density_of_states_mass_mₑ": 15, "effective_density_of_valence_states_at_300_K_per_cm3": 1.5e+21, "valence_top_at": "zone-boundary point k = (0.5, 0.5, 0.5)", "distance_to_the_next_valence_band_eV": 0.28}, "ground_state": {"method": "r²SCAN+rVV10", "program": "dft", "energy_above_hull_meV_per_atom": 152, "magnetic_order": "none"}, "notes_on_the_results": {"notes": ["Electrons, whose edge lies at the zone-boundary point k = (0.5, 0, 0): 2.83 mₑ at 9° from a, 28.8 at 13° from c and 95 at 5° from the normal to the ac plane, with a harmonic mean of 7.52. Their density-of-states mass, with all bands and valleys, is 7.63 mₑ. At the edge's own wavevector, the next band lies 0.23 eV higher. Among the states within 0.1 eV of the edge, that vertical distance falls to about 0.10 eV.", "Holes, whose edge lies at the zone-boundary point k = (0.5, 0.5, 0.5): 26.7 mₑ at 3° from [1−10], 87 along [110] and 3400 normal to the ab plane, with a harmonic mean of 61. Their density-of-states mass, with all bands and valleys, is 15.5 mₑ. At the edge's own wavevector, the next band lies 0.42 eV lower. Among the states within 0.1 eV of the edge, that vertical distance falls to about 0.28 eV.", "HSE06 puts the valence top near k = (0.33, 0.33, −0.17), so the holes' masses may differ from these.", "The remaining notes are on the crystal's structure and ground state.", "Its volume ends 5% smaller than in the measured structure from which it began. The calculation leaves out thermal and zero-point expansion."], "on_the_method": {"known_error": "We have no test on bands as narrow as its electrons' and holes', whose masses depend strongly on the functional, and whose real carriers often hop as small polarons."}}, "run_times": {"this_property": ["r²SCAN+rVV10 single point with band energies, 5 runs (78 atoms, 18 k-points): from 11 s (bands at 1 k-point) to 78 s (bands at 320 k-points) on 16 vCPUs (AMD EPYC), summing to 4.3 min.", "BoltzTraP2, band interpolation and Boltzmann transport (78 atoms, 5 bands, 274 irreducible k-points): 3 s on 4 vCPUs (AMD EPYC).", "Together these used 69 vCPU-minutes."]}}